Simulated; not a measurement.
{"subject": "A step of wet etching: the Si–Si bond of Si(SiH₃)₂(OH)–SiH₃, attacked in water by HF, with 6 further water molecules", "context": "The cluster is a free molecule that stands for one site of silicon, with no lattice to hold it. The etchant is met in dilute HF. Clusters and etchants are crossed systematically, so this needn't be a workable etch, and one step's rate isn't a film's etch rate.", "cluster_smiles": "O[Si:1]([SiH3])([SiH3])[SiH3:2]", "etchant_smiles": "[FH:3]", "numbered_atoms": "1 is the centre, 2 leaves it, and 3 or an atom like it attacks. Protons on N, O, S and halogens are free to move, so the names are of the starting forms.", "total_charge": 0, "method": {"search": "A learned potential (OrbMol-v2), with a correction for the solvent that we fitted to DFT, searched at random for the complexes, intermediates and saddles, with protons passing directly or by way of the other molecules. It kept only paths on which the named etchant breaks the named bond, though a water may bind the centre too, and which leave the cluster's other bonds whole. So an attack by another of the molecules, on another bond or on a capping group may be faster. Most of that search ran on a quicker network that we taught to copy the potential, which then refined the lowest. All structures are closed shells, so no path by way of radicals, or of the solid's own electrons and holes, was searched.", "structures_and_vibrations": "B3LYP-D4 in PySCF, in a C-PCM continuum of water with SMD's radii (but at least 2 Å for metals), then converged the lowest candidates, followed each saddle downhill to both its ends by relaxations in short steps, and gave the vibrations, by differences of its forces. Its basis is def2-SVP on H to F, and def2-TZVP on heavier atoms without the main groups' f functions, with diffuse functions on N, chalcogens and halogens. Every structure, vibration and energy here is from DFT or beyond. ", "energies": "Final energies are single points by PySCF, in the def2-TZVPD basis with density fitting, in SMD's continuum of water at 25 °C, with SMD18's radii for Br and I and at least 2 Å for each metal. Elements past Kr have def2's scalar-relativistic core potentials, and there is no other relativity, no spin–orbit coupling and no counterpoise correction. The second continuum is C-PCM, with 1.2 times the van der Waals radii (1.32 Å for H, and at least 2.4 Å for metals) and no surface tensions. The values in a vacuum are on the same structures. There most ions with two or more negative charges don't bind their last electrons, which only the basis holds in. CCSD(T) is a composite estimate of its basis limit in a vacuum, with ωB97M-V's solvation energy added: Hartree–Fock in quadruple zeta, MP2's correlation extrapolated from triple and quadruple zeta (both by PySCF), and Psi4's DLPNO-CCSD(T) less its local MP2 in triple zeta, with its normal cut-offs, but for a tight one on pairs and looser ones on triples. The bases are jun-cc-pV(n+d)Z for H, B to F and Al to Cl, cc-pwCVnZ for the d block, and aug-cc-pwCVnZ less its highest diffuse shell for the heavier p block, with core potentials from Cu on. The d block's outer cores and the heavier p block's d shells are correlated, and other cores are frozen. On 14 small reactions of ours, the local approximation was 0.014 eV (0.6% of their mean size) from canonical CCSD(T) on average, and at most 0.04 eV (3%), and bound every complex a little too weakly.", "charges_and_bond_orders": "Charges, Wiberg's bond orders (both in intrinsic atomic orbitals) and frontier levels are ωB97M-V's in SMD. Atoms are numbered by their lines in that point's own structure, and angles are in degrees.", "free_energies": "A free energy adds to each method's energy the zero-point and thermal terms of a rigid rotor and harmonic oscillator, with Grimme's free-rotor entropy for soft modes, at 1 mol/L. Each state is the lowest arrangement that was found for it, with no symmetry number or entropy of conformers, so values are for one bond. Changes of conformer and of hydrogen bonds, the moves of protons away from an intermediate's centre or within the reactants' and products' complexes, and a metal's uptake of water are all taken to be fast.", "barriers_and_rates": "The barrier is the largest rise in free energy along the path, from the separate reactants, their complex, or any intermediate that is reached before that rise's top. B3LYP-D4, with estimated thermal terms, judges which minima off the path are so reached. But where such a minimum seemed deep enough to raise the barrier, and its way in lay within about 30 kJ/mol of that top, ωB97M-V at 25 °C settles it for all methods. Every method's barrier is along the path that is lowest by ωB97M-V, which needn't be its own lowest. Rates are Eyring's, with no tunnelling or recrossing. The continuum is that of pure water at 25 °C at every temperature, which is a rough stand-in for a hot or concentrated bath, and its own entropy is counted in the energy. Bringing molecules together costs a gas's entropy here, so a barrier from the separate reactants probably grows too fast with temperature, by roughly 15 kJ/mol in 100 K, and these rates give no reliable activation energy."}, "known_errors": "These calculations missed their check against measurements, in every method. On 31 measured rates of molecules in water, ωB97M-V's barriers are 13 kJ/mol (17%) off on average, which is over a hundredfold in rate. It orders 49 of 53 clearly different pairs of molecules' rates rightly, but its differences are about as far off as the measured ones are large. Against 19 etch rates of Si, Ge and their compounds, each taken as one site's barrier, it's 27 kJ/mol (30%) off, and orders only 16 of 21 clear pairs rightly, so it doesn't predict selectivities. Its 22 activation energies are 30 kJ/mol (51%) too low on average. No molecule tested an oxidation, fluoride's attack on Si, or any bond of Si or Ge but Si–O, and nothing tested HfO₂, ZrO₂, a low-k film or any III–V compound but AlN. For Si–Si and Si–H bonds, ωB97M-V's barriers are 4 kJ/mol (5%) off on average against five etch rates of silicon, in baths with no oxidant. In our own tests, three new searches in place of the one, with an earlier and less thorough way of following them up, moved 102 barriers by 4 kJ/mol (6%) on average, 13 of them by over 10, and by at most 26. Converging and vibrating the structures again in a triple-zeta basis on every atom moved 21 smaller cases' barriers by 1.2 kJ/mol (1.4%) on average, and by at most 4. The forces leave out the grid's response. Adding it, on a finer grid, moved 34 structures' free energies by 0.3 kJ/mol on average (0.4% of a typical barrier), and by at most 3.", "separate_reactants": {"about": "The zero of every level is the cluster alone at 1 mol/L, and the etchant together with its waters at 1 mol/L, each in the continuum.", "cluster": {"centre": "Si2", "centre's_charge": 0.52, "centre's_neighbours": [{"atoms": "Si2–Si5", "group": "SiH₃, which leaves", "length_ang": 2.355, "bond_order": 0.95, "charge": 0.36}, {"atoms": "Si2–O1", "group": "OH", "length_ang": 1.682, "bond_order": 0.74, "charge": -0.9, "hydrogen_bonds_accepted": 0, "angle_from_the_leaving_atom": 111}, {"atoms": "Si2–Si3", "group": "SiH₃", "length_ang": 2.348, "bond_order": 0.97, "charge": 0.39, "angle_from_the_leaving_atom": 110}, {"atoms": "Si2–Si4", "group": "SiH₃", "length_ang": 2.355, "bond_order": 0.95, "charge": 0.36, "angle_from_the_leaving_atom": 109}], "highest_filled_eV": -9.275, "lowest_empty_eV": 0.667}, "etchant_with_its_waters": {"molecules": "HF + 6 H₂O", "highest_filled_eV": -11.589}}, "mechanism": "associative: the centre takes a new group, and the bond breaks afterwards", "lowest_path_found": [{"point": "the reactants' complex", "molecules": "Si₄H₁₀O + HF + 6 H₂O", "free_energy_at_25_C_kJ_per_mol": {"ωB97M-V": 23.8, "PBE0-D3(BJ)": 19.1, "r²SCAN-D4": 19.4, "LC-ωPBE-D3(BJ)": 23.5, "ωB97M-V in C-PCM": 25.7}, "energy_without_thermal_terms_by_ωB97M-V_kJ_per_mol": -35.4, "centre": "Si2", "centre's_charge": 0.48, "centre's_neighbours": [{"atoms": "Si2–Si5", "group": "SiH₃, which leaves", "length_ang": 2.35, "bond_order": 0.98, "charge": 0.38}, {"atoms": "Si2–O1", "group": "OH", "length_ang": 1.682, "bond_order": 0.73, "charge": -0.86, "hydrogen_bonds_accepted": 2, "angle_from_the_leaving_atom": 106}, {"atoms": "Si2–Si3", "group": "SiH₃", "length_ang": 2.353, "bond_order": 0.96, "charge": 0.37, "angle_from_the_leaving_atom": 111}, {"atoms": "Si2–Si4", "group": "SiH₃", "length_ang": 2.354, "bond_order": 0.96, "charge": 0.37, "angle_from_the_leaving_atom": 110}]}, {"point": "saddle 1", "what": "Between the two ends of its descents, Si2–F6 forms.", "unstable_mode_per_cm": "98i", "that_mode_mostly_changes": ["Si2–F6"], "free_energy_at_25_C_kJ_per_mol": {"ωB97M-V": 58.9, "PBE0-D3(BJ)": 62.6, "r²SCAN-D4": 54.4, "LC-ωPBE-D3(BJ)": 65.8, "ωB97M-V in C-PCM": 70.4}, "energy_without_thermal_terms_by_ωB97M-V_kJ_per_mol": -13.9, "centre": "Si2", "centre's_charge": 0.61, "centre's_neighbours": [{"atoms": "Si2–Si5", "group": "SiH₃, which leaves", "length_ang": 2.402, "bond_order": 0.89, "charge": 0.25}, {"atoms": "Si2–O1", "group": "OH", "length_ang": 1.714, "bond_order": 0.67, "charge": -0.83, "hydrogen_bonds_accepted": 1, "angle_from_the_leaving_atom": 100}, {"atoms": "Si2–Si3", "group": "SiH₃", "length_ang": 2.348, "bond_order": 0.95, "charge": 0.37, "angle_from_the_leaving_atom": 100}, {"atoms": "Si2–Si4", "group": "SiH₃", "length_ang": 2.348, "bond_order": 0.95, "charge": 0.36, "angle_from_the_leaving_atom": 98}, {"atoms": "Si2–F6", "group": "F", "length_ang": 2.154, "bond_order": 0.18, "charge": -0.65, "hydrogen_bonds_accepted": 2, "angle_from_the_leaving_atom": 178}]}, {"point": "intermediate 1", "what": "an adduct", "molecules": "Si₄H₁₀OF⁻ + H₃O⁺ + 5 H₂O", "free_energy_at_25_C_kJ_per_mol": {"ωB97M-V": 51.5, "PBE0-D3(BJ)": 54.8, "r²SCAN-D4": 47.6, "LC-ωPBE-D3(BJ)": 59.9, "ωB97M-V in C-PCM": 63.5}, "energy_without_thermal_terms_by_ωB97M-V_kJ_per_mol": -19.7, "centre": "Si2", "centre's_charge": 0.69, "centre's_neighbours": [{"atoms": "Si2–Si5", "group": "SiH₃, which leaves", "length_ang": 2.439, "bond_order": 0.84, "charge": 0.2}, {"atoms": "Si2–O1", "group": "OH", "length_ang": 1.726, "bond_order": 0.65, "charge": -0.83, "hydrogen_bonds_accepted": 1, "angle_from_the_leaving_atom": 96}, {"atoms": "Si2–Si3", "group": "SiH₃", "length_ang": 2.357, "bond_order": 0.93, "charge": 0.34, "angle_from_the_leaving_atom": 96}, {"atoms": "Si2–Si4", "group": "SiH₃", "length_ang": 2.355, "bond_order": 0.94, "charge": 0.33, "angle_from_the_leaving_atom": 94}, {"atoms": "Si2–F6", "group": "F", "length_ang": 1.93, "bond_order": 0.28, "charge": -0.62, "hydrogen_bonds_accepted": 2, "angle_from_the_leaving_atom": 177}]}, {"point": "saddle 2", "what": "Between the two ends of its descents, Si2–Si5 breaks.", "unstable_mode_per_cm": "46i", "that_mode_mostly_changes": ["Si2–Si5"], "free_energy_at_25_C_kJ_per_mol": {"ωB97M-V": 93.4, "PBE0-D3(BJ)": 98.8, "r²SCAN-D4": 93.6, "LC-ωPBE-D3(BJ)": 114.9, "ωB97M-V in C-PCM": 106.3}, "energy_without_thermal_terms_by_ωB97M-V_kJ_per_mol": 23.3, "centre": "Si2", "centre's_charge": 1.1, "centre's_neighbours": [{"atoms": "Si2–Si5", "group": "SiH₃, which leaves", "length_ang": 3.603, "bond_order": 0.07, "charge": -0.27}, {"atoms": "Si2–O1", "group": "OH", "length_ang": 1.672, "bond_order": 0.69, "charge": -0.86, "hydrogen_bonds_accepted": 2, "angle_from_the_leaving_atom": 68}, {"atoms": "Si2–Si3", "group": "SiH₃", "length_ang": 2.364, "bond_order": 0.93, "charge": 0.34, "angle_from_the_leaving_atom": 79}, {"atoms": "Si2–Si4", "group": "SiH₃", "length_ang": 2.359, "bond_order": 0.93, "charge": 0.33, "angle_from_the_leaving_atom": 78}, {"atoms": "Si2–F6", "group": "F", "length_ang": 1.64, "bond_order": 0.61, "charge": -0.59, "hydrogen_bonds_accepted": 0, "angle_from_the_leaving_atom": 169}]}, {"point": "intermediate 2", "what": "an intermediate with the bond broken and a new group on the centre", "molecules": "Si₃H₇OF + SiH₃⁻ + H₃O⁺ + 5 H₂O", "free_energy_at_25_C_kJ_per_mol": {"ωB97M-V": 82.3, "PBE0-D3(BJ)": 85.8, "r²SCAN-D4": 76.8, "LC-ωPBE-D3(BJ)": 104.7, "ωB97M-V in C-PCM": 93.7}, "energy_without_thermal_terms_by_ωB97M-V_kJ_per_mol": 19.4, "centre": "Si2", "centre's_charge": 1.09, "centre's_neighbours": [{"atoms": "Si2–Si5", "group": "SiH₃, which leaves", "length_ang": 4.141, "bond_order": 0, "charge": -0.17}, {"atoms": "Si2–O1", "group": "OH", "length_ang": 1.646, "bond_order": 0.79, "charge": -0.88, "hydrogen_bonds_accepted": 2, "angle_from_the_leaving_atom": 43}, {"atoms": "Si2–Si3", "group": "SiH₃", "length_ang": 2.36, "bond_order": 0.94, "charge": 0.33, "angle_from_the_leaving_atom": 72}, {"atoms": "Si2–Si4", "group": "SiH₃", "length_ang": 2.352, "bond_order": 0.94, "charge": 0.35, "angle_from_the_leaving_atom": 144}, {"atoms": "Si2–F6", "group": "F", "length_ang": 1.645, "bond_order": 0.59, "charge": -0.59, "hydrogen_bonds_accepted": 0, "angle_from_the_leaving_atom": 104}]}, {"point": "saddle 3", "what": "Between the two ends of its descents, H13 moves from O1 to Si5.", "unstable_mode_per_cm": "549i", "that_mode_mostly_changes": ["Si5–H13", "O1–H13"], "free_energy_at_25_C_kJ_per_mol": {"ωB97M-V": 81.2, "PBE0-D3(BJ)": 83.7, "r²SCAN-D4": 73.3, "LC-ωPBE-D3(BJ)": 99.4, "ωB97M-V in C-PCM": 93.9}, "energy_without_thermal_terms_by_ωB97M-V_kJ_per_mol": 31.5, "note": "By ωB97M-V, with the thermal terms, it lies under a neighbouring minimum, and so is no barrier from that side.", "centre": "Si2", "centre's_charge": 1.1, "centre's_neighbours": [{"atoms": "Si2–Si5", "group": "SiH₃, which leaves", "length_ang": 4.081, "bond_order": 0, "charge": -0.09}, {"atoms": "Si2–O1", "group": "OH", "length_ang": 1.631, "bond_order": 0.83, "charge": -0.94, "hydrogen_bonds_accepted": 1, "angle_from_the_leaving_atom": 43}, {"atoms": "Si2–Si3", "group": "SiH₃", "length_ang": 2.362, "bond_order": 0.93, "charge": 0.3, "angle_from_the_leaving_atom": 69}, {"atoms": "Si2–Si4", "group": "SiH₃", "length_ang": 2.355, "bond_order": 0.93, "charge": 0.34, "angle_from_the_leaving_atom": 127}, {"atoms": "Si2–F6", "group": "F", "length_ang": 1.66, "bond_order": 0.57, "charge": -0.58, "hydrogen_bonds_accepted": 1, "angle_from_the_leaving_atom": 126}], "other_changing_bonds": [{"atoms": "O1–H13", "length_ang": 1.138, "bond_order": 0.49}, {"atoms": "Si5–H13", "length_ang": 1.954, "bond_order": 0.41}]}, {"point": "the products' complex", "molecules": "Si₃H₇OF + SiH₄ + 6 H₂O", "free_energy_at_25_C_kJ_per_mol": {"ωB97M-V": -81.7, "PBE0-D3(BJ)": -54.3, "r²SCAN-D4": -67.8, "LC-ωPBE-D3(BJ)": -64.1, "ωB97M-V in C-PCM": -74.1}, "energy_without_thermal_terms_by_ωB97M-V_kJ_per_mol": -135.8, "centre": "Si2", "centre's_charge": 1.1, "centre's_neighbours": [{"atoms": "Si2–Si5", "group": "SiH₄, which leaves", "length_ang": 4.292, "bond_order": 0, "charge": 0.56}, {"atoms": "Si2–O1", "group": "OH", "length_ang": 1.645, "bond_order": 0.79, "charge": -0.88, "hydrogen_bonds_accepted": 2}, {"atoms": "Si2–Si3", "group": "SiH₃", "length_ang": 2.357, "bond_order": 0.94, "charge": 0.34}, {"atoms": "Si2–Si4", "group": "SiH₃", "length_ang": 2.363, "bond_order": 0.94, "charge": 0.33}, {"atoms": "Si2–F6", "group": "F", "length_ang": 1.644, "bond_order": 0.59, "charge": -0.59, "hydrogen_bonds_accepted": 0}]}], "barrier": {"at_25_C_kJ_per_mol": {"ωB97M-V": 93.4, "PBE0-D3(BJ)": 98.8, "r²SCAN-D4": 93.6, "LC-ωPBE-D3(BJ)": 114.9, "ωB97M-V in C-PCM": 106.3}, "range_over_the_methods_kJ_per_mol": 21.5, "that_range_as_percent_of_ωB97M-V's_barrier": 23, "by_ωB97M-V_it_runs": "from the separate reactants to saddle 2", "its_parts_by_ωB97M-V_kJ_per_mol": {"energy_in_a_vacuum": 27.8, "the_continuum": -4.5, "zero_point_energy": 12.5, "thermal_enthalpy": -2.6, "minus_T_times_entropy": 60.1}, "the_same_rise_by_the_structures'_B3LYP-D4_kJ_per_mol": 114.3}, "rates": [{"celsius": 25, "barrier_by_ωB97M-V_kJ_per_mol": 93.4, "log10_of_the_rate_per_second_with_1_mol_per_L_of_etchant": {"ωB97M-V": -3.6, "PBE0-D3(BJ)": -4.5, "r²SCAN-D4": -3.6, "LC-ωPBE-D3(BJ)": -7.3, "ωB97M-V in C-PCM": -5.8}, "log10_of_the_dilute_rate_constant_from_the_separate_reactants_by_ωB97M-V_L_per_mol_s": -3.6}, {"celsius": 80, "barrier_by_ωB97M-V_kJ_per_mol": 104.4, "log10_of_the_rate_per_second_with_1_mol_per_L_of_etchant": {"ωB97M-V": -2.6, "PBE0-D3(BJ)": -3.4, "r²SCAN-D4": -2.6, "LC-ωPBE-D3(BJ)": -5.8, "ωB97M-V in C-PCM": -4.5}}], "another_path": {"mechanism": "associative: the centre takes a new group, and the bond breaks afterwards", "points": ["the reactants' complex", "saddle 1", "intermediate 1", {"point": "saddle 4", "what": "Between the two ends of its descents, Si2–Si5 breaks, H13 moves from O1 to Si5 and H30 moves from O10 to O1.", "unstable_mode_per_cm": "48i", "that_mode_mostly_changes": ["Si2–Si5", "Si5–H13"], "free_energy_at_25_C_kJ_per_mol": {"ωB97M-V": 96.1, "PBE0-D3(BJ)": 100.4, "r²SCAN-D4": 95.3, "LC-ωPBE-D3(BJ)": 117.6, "ωB97M-V in C-PCM": 106.1}, "energy_without_thermal_terms_by_ωB97M-V_kJ_per_mol": 27.2, "centre": "Si2", "centre's_charge": 1.09, "centre's_neighbours": [{"atoms": "Si2–Si5", "group": "SiH₃, which leaves", "length_ang": 3.647, "bond_order": 0.08, "charge": -0.24}, {"atoms": "Si2–O1", "group": "OH", "length_ang": 1.677, "bond_order": 0.68, "charge": -0.86, "hydrogen_bonds_accepted": 2, "angle_from_the_leaving_atom": 63}, {"atoms": "Si2–Si3", "group": "SiH₃", "length_ang": 2.357, "bond_order": 0.93, "charge": 0.33, "angle_from_the_leaving_atom": 78}, {"atoms": "Si2–Si4", "group": "SiH₃", "length_ang": 2.357, "bond_order": 0.94, "charge": 0.34, "angle_from_the_leaving_atom": 81}, {"atoms": "Si2–F6", "group": "F", "length_ang": 1.639, "bond_order": 0.61, "charge": -0.59, "hydrogen_bonds_accepted": 0, "angle_from_the_leaving_atom": 164}], "other_changing_bonds": [{"atoms": "O1–H13", "length_ang": 1.021, "bond_order": 0.67}, {"atoms": "Si5–H13", "length_ang": 2.259, "bond_order": 0.17}]}, "the products' complex"], "barrier_at_25_C_kJ_per_mol": {"ωB97M-V": 96.1, "PBE0-D3(BJ)": 100.4, "r²SCAN-D4": 95.3, "LC-ωPBE-D3(BJ)": 117.6, "ωB97M-V in C-PCM": 106.1}}, "net_reaction": {"about": "That bond's reaction with the neutral reagent, between separate molecules in the continuum with no explicit water, each at 1 mol/L but for water, which is pure. Against eight measured equilibria, ωB97M-V's net reactions are 28 kJ/mol (109%) too favourable for the four in which HF replaces a borate's OH, and 6 (47%) off on average for the rest. Against the NBS tables (Wagman et al., J. Phys. Chem. Ref. Data 11, Suppl. 2, 1982), ωB97M-V in SMD hydrates a lone HF 14 kJ/mol (43%) too weakly, and a water 4 kJ/mol (16%) too strongly, which by itself makes the side with HF too high.", "smiles": "F + O[Si]([SiH3])([SiH3])[SiH3] >> O[Si](F)([SiH3])[SiH3] + [SiH4]", "free_energy_at_25_C_kJ_per_mol": {"ωB97M-V": -133.3, "PBE0-D3(BJ)": -108.3, "r²SCAN-D4": -126.1, "LC-ωPBE-D3(BJ)": -116.9, "CCSD(T)": -126.3, "ωB97M-V in C-PCM": -134.7}, "energy_without_thermal_terms_by_ωB97M-V_kJ_per_mol": -126.2}, "other_saddles_or_held_points": {"about": "These are the structures' own B3LYP-D4 energies, with no thermal terms, above the reactants' complex. None is on the paths above.", "list": [{"between": ["the reactants' complex", "an adduct"], "is_a_saddle": true, "energy_kJ_per_mol": 60.6, "changing_bonds_ang": ["Si–F 2.31"]}, {"between": ["the products' complex", "an adduct"], "is_a_saddle": true, "energy_kJ_per_mol": 105.3, "changing_bonds_ang": ["O–H 1.55", "Si–Si 3.46", "Si–H 2.40", "O–H 1.02"]}]}, "starts_in_the_search": 8142, "series": ["Si–SiH₃, with OH or SiH₃ on the centre, in which what changes is the number of SiH₃ groups on the centre", "Si(OH)–SiH₃, with SiH₃ or GeH₃ on the centre, in which what changes is the number of GeH₃ groups on the centre", "M(OH) with three M′H₃ groups, one of which leaves, in which what changes is the elements M and M′", "Si(SiH₃)(OH)R–SiH₃, in which what changes is the group R on the centre", "Si(SiH₃)₂(OH)–SiH₃ with each etchant"], "structures_ang": {"the separate cluster": ["O 1.769 0.957 -0.796", "Si 0.400 0.199 -0.180", "Si 0.738 -2.098 -0.523", "Si 0.139 0.630 2.121", "Si -1.545 0.896 -1.312", "H 1.812 1.925 -0.749", "H 1.955 -2.570 0.191", "H -0.440 -2.839 0.001", "H 0.890 -2.403 -1.970", "H 1.317 0.153 2.893", "H -0.026 2.088 2.373", "H -1.073 -0.075 2.619", "H -1.761 2.358 -1.143", "H -2.724 0.178 -0.758", "H -1.449 0.602 -2.767"], "the reactants' complex": ["O -0.141 -0.494 -0.236", "Si 0.305 -1.390 -1.588", "Si -1.423 -2.864 -2.204", "Si 2.271 -2.597 -1.125", "Si 0.695 0.181 -3.292", "F -2.825 1.959 1.701", "O -1.816 1.630 -0.417", "O -0.643 -1.652 2.058", "O 0.164 3.415 -0.710", "O 1.679 1.539 0.531", "O 1.207 1.875 3.235", "O -1.257 0.634 3.428", "H -0.318 -0.976 0.632", "H -2.673 -2.116 -2.505", "H -1.707 -3.829 -1.107", "H -1.022 -3.629 -3.415", "H 2.058 -3.520 0.022", "H 3.387 -1.675 -0.781", "H 2.665 -3.400 -2.313", "H 1.132 -0.529 -4.522", "H 1.758 1.138 -2.887", "H -0.542 0.948 -3.597", "H -2.367 1.819 0.738", "H -1.263 0.808 -0.357", "H -1.150 2.357 -0.582", "H 0.159 -2.039 2.443", "H -0.865 -0.880 2.637", "H 0.472 3.510 -1.625", "H 0.815 2.800 -0.277", "H 1.093 0.789 0.296", "H 1.550 1.659 1.503", "H 1.832 1.382 3.787", "H 0.337 1.431 3.376", "H -1.886 1.134 2.853", "H -1.681 0.580 4.298"], "saddle 1": ["O -1.660 -0.649 0.383", "Si -0.500 -1.897 0.196", "Si -0.245 -2.848 -1.935", "Si 1.409 -1.809 1.560", "Si -1.647 -3.686 1.317", "F 0.479 -0.283 -0.840", "O 1.451 3.972 -1.040", "O -1.157 3.152 -1.137", "O 2.182 1.508 -0.068", "O -0.754 1.020 -2.754", "O 0.885 2.207 2.194", "O -1.367 1.852 1.001", "H -2.492 -0.923 0.797", "H -1.069 -2.096 -2.921", "H -0.697 -4.269 -1.982", "H 1.168 -2.823 -2.403", "H 1.577 -3.089 2.306", "H 2.675 -1.557 0.821", "H 1.251 -0.733 2.578", "H -2.987 -4.023 0.742", "H -0.824 -4.927 1.206", "H -1.879 -3.471 2.780", "H 1.572 0.788 -0.393", "H 1.493 1.933 1.458", "H 1.806 3.115 -0.701", "H -1.087 2.424 -1.809", "H -0.247 3.545 -1.111", "H -1.438 0.871 0.743", "H 3.080 1.148 -0.110", "H -1.543 0.517 -3.008", "H -0.313 0.473 -2.052", "H -0.490 1.977 1.518", "H 1.021 1.550 2.895", "H 1.638 4.617 -0.342", "H -1.290 2.414 0.109"], "intermediate 1": ["O -1.662 -0.610 0.388", "Si -0.427 -1.788 0.136", "Si -0.272 -2.900 -1.936", "Si 1.434 -1.833 1.579", "Si -1.585 -3.596 1.292", "F 0.413 -0.317 -0.790", "O 1.477 3.988 -1.036", "O -1.131 3.175 -1.167", "O 2.186 1.516 -0.050", "O -0.753 1.028 -2.800", "O 0.849 2.139 2.226", "O -1.393 1.883 0.979", "H -2.450 -0.933 0.847", "H -1.254 -2.295 -2.884", "H -0.597 -4.351 -1.843", "H 1.071 -2.789 -2.573", "H 1.611 -3.188 2.174", "H 2.732 -1.451 0.954", "H 1.200 -0.892 2.714", "H -2.936 -3.949 0.742", "H -0.781 -4.853 1.194", "H -1.819 -3.393 2.760", "H 1.585 0.802 -0.374", "H 1.469 1.896 1.493", "H 1.825 3.132 -0.691", "H -1.065 2.450 -1.841", "H -0.218 3.561 -1.133", "H -1.480 0.898 0.725", "H 3.083 1.151 -0.087", "H -1.556 0.553 -3.063", "H -0.349 0.476 -2.092", "H -0.522 1.983 1.510", "H 0.953 1.440 2.890", "H 1.652 4.633 -0.334", "H -1.290 2.437 0.091"], "saddle 2": ["O 1.064 0.262 0.421", "Si 1.841 -0.835 1.415", "Si 2.530 -2.756 0.222", "Si 0.649 -1.163 3.423", "Si -1.335 -2.063 0.239", "F 3.204 -0.005 1.793", "O -2.309 1.250 0.736", "O -0.107 3.299 -1.608", "O 0.015 2.727 1.115", "O 1.374 1.069 -2.277", "O -1.104 -0.240 -2.901", "O -2.187 1.852 -1.751", "H 0.166 -0.125 0.222", "H 1.811 -2.848 -1.074", "H 2.270 -3.982 1.018", "H 3.991 -2.668 -0.049", "H -0.310 -0.046 3.628", "H -0.088 -2.450 3.398", "H 1.595 -1.188 4.574", "H -0.620 -3.354 0.589", "H -2.723 -2.433 0.733", "H -1.559 -2.368 -1.244", "H 0.560 1.916 1.004", "H -1.849 1.028 -2.231", "H -1.948 0.332 0.767", "H 0.003 3.305 -0.629", "H 0.532 2.605 -1.912", "H -1.376 2.509 -1.737", "H 0.364 3.184 1.896", "H 1.451 0.766 -1.348", "H 0.606 0.563 -2.615", "H -1.224 -1.023 -2.324", "H -1.417 -0.512 -3.779", "H -1.561 1.813 1.045", "H -2.311 1.582 -0.759"], "intermediate 2": ["O 0.752 -0.292 0.766", "Si 1.973 -1.101 1.517", "Si 1.878 -3.416 1.069", "Si 3.992 -0.013 0.997", "Si -1.802 -2.002 0.071", "F 1.756 -0.935 3.139", "O -3.014 1.372 0.801", "O -0.155 3.185 -0.870", "O -0.479 2.013 1.631", "O 1.070 0.911 -1.780", "O -1.461 0.095 -2.866", "O -2.376 2.169 -1.546", "H -0.119 -0.874 0.547", "H 1.652 -3.641 -0.382", "H 0.799 -4.076 1.847", "H 3.177 -4.037 1.447", "H 3.880 1.441 1.286", "H 5.111 -0.581 1.793", "H 4.288 -0.199 -0.448", "H -3.144 -1.447 0.543", "H -2.156 -2.098 -1.414", "H -2.031 -3.457 0.430", "H 0.035 1.196 1.423", "H -2.100 1.363 -2.091", "H -3.079 0.399 0.815", "H -0.192 2.969 0.091", "H 0.416 2.463 -1.242", "H -1.482 2.661 -1.311", "H -0.224 2.270 2.530", "H 1.023 0.455 -0.913", "H 0.287 0.578 -2.264", "H -1.703 -0.742 -2.419", "H -1.713 -0.019 -3.796", "H -2.149 1.578 1.235", "H -2.712 1.813 -0.636"], "saddle 3": ["O 1.039 1.165 1.959", "Si 1.970 0.011 1.278", "Si 0.702 -1.898 0.705", "Si 3.905 -0.397 2.556", "Si -1.848 0.331 2.686", "F 2.537 0.618 -0.158", "O -2.344 -1.897 -2.572", "O 0.295 -1.836 -3.257", "O 0.247 3.215 0.352", "O 1.122 0.637 -2.606", "O -0.779 1.983 -1.641", "O -2.697 0.343 -0.940", "H -0.026 0.862 2.223", "H -0.424 -1.545 -0.193", "H 0.163 -2.534 1.936", "H 1.574 -2.884 0.011", "H 4.800 -1.369 1.874", "H 4.655 0.868 2.783", "H 3.509 -0.960 3.874", "H -2.059 -0.661 3.812", "H -2.836 1.404 3.095", "H -2.689 -0.367 1.624", "H -0.396 3.749 0.844", "H -1.516 1.362 -1.335", "H -2.499 -1.140 -1.962", "H 0.337 -1.988 -4.214", "H -0.667 -1.894 -3.025", "H -2.664 0.098 0.009", "H 0.564 2.524 0.989", "H 1.745 0.536 -1.864", "H 0.834 -0.286 -2.849", "H -0.402 2.481 -0.821", "H -0.008 1.405 -2.049", "H -2.571 -2.686 -2.056", "H -3.572 0.746 -1.066"], "the products' complex": ["O 0.182 -0.968 0.591", "Si 1.400 -0.596 1.633", "Si 3.421 -0.590 0.421", "Si 0.817 1.279 2.948", "Si 1.877 3.084 -0.523", "F 1.537 -1.844 2.693", "O -2.368 -0.242 -2.523", "O -2.427 1.872 -0.770", "O -3.174 -2.143 -0.598", "O -2.209 -0.161 1.077", "O -0.795 -3.464 -0.279", "O 0.367 -0.677 -2.187", "H 0.347 -0.759 -1.208", "H 4.522 -0.068 1.271", "H 3.295 0.260 -0.789", "H 3.743 -1.981 0.004", "H 0.192 2.326 2.101", "H 2.023 1.842 3.607", "H -0.155 0.858 3.992", "H 2.753 3.217 -1.713", "H 2.694 2.674 0.646", "H 1.221 4.382 -0.234", "H -0.376 -3.706 -1.119", "H -1.396 -0.410 -2.490", "H -2.745 -0.931 -1.934", "H -2.414 1.180 -1.481", "H -1.571 2.320 -0.844", "H -2.387 -2.740 -0.526", "H -3.955 -2.714 -0.559", "H -2.713 -0.854 0.592", "H -0.766 -0.638 0.799", "H -0.316 -2.661 0.018", "H -2.304 0.645 0.512", "H 0.838 0.155 -2.350", "H 0.843 2.051 -0.779"], "saddle 4": ["O 1.133 0.215 0.583", "Si 2.144 -0.903 1.320", "Si 2.694 -2.646 -0.170", "Si 1.302 -1.560 3.421", "Si -1.159 -2.060 0.299", "F 3.493 -0.002 1.562", "O -2.736 1.274 0.535", "O -0.171 3.241 -1.478", "O -0.319 2.511 1.188", "O 1.205 1.151 -1.878", "O -0.698 -0.214 -2.890", "O -2.424 1.752 -2.111", "H 0.277 -0.323 0.443", "H 4.141 -2.982 -0.074", "H 2.395 -2.229 -1.565", "H 1.905 -3.859 0.158", "H 0.786 -2.949 3.342", "H 2.380 -1.515 4.448", "H 0.207 -0.650 3.843", "H -1.247 -3.464 0.860", "H -2.574 -1.601 0.645", "H -1.425 -2.396 -1.168", "H 0.320 1.764 1.162", "H -3.256 1.992 -2.546", "H -2.605 0.320 0.685", "H -0.234 3.180 -0.496", "H 0.708 2.062 -1.754", "H -1.036 2.887 -1.794", "H -0.145 2.990 2.012", "H 1.311 0.792 -0.944", "H 0.496 0.537 -2.319", "H -0.882 -0.997 -2.339", "H -1.427 0.425 -2.680", "H -1.910 1.699 0.863", "H -2.649 1.558 -1.162"]}, "run_times": ["search by a learned potential (OrbMol-v2) plus a model of solvation (35 atoms): 989 s on 32 vCPUs (AMD EPYC).", "convergence of saddles, with the descents to their ends, by B3LYP-D4 in C-PCM water, in PySCF, 6 runs (35 atoms): 642 to 3,293 s each on 16 vCPUs (AMD EPYC).", "relaxation of the lowest candidates by B3LYP-D4 in C-PCM water, in PySCF, 4 runs (35 atoms): 564 to 1,188 s each on 16 vCPUs (AMD EPYC, Intel Xeon).", "vibrations by B3LYP-D4 in C-PCM water, in PySCF, 8 runs (35 atoms): 947 to 1,266 s each on 32 vCPUs (AMD EPYC, Intel Xeon).", "def2-TZVPD single points in PySCF, in four functionals in SMD water, and in ωB97M-V also in C-PCM and a vacuum, 11 runs (35 atoms): 804 to 1,036 s each on 8 vCPUs (AMD EPYC).", "search by a learned potential (OrbMol-v2) plus a model of solvation, 3 runs (12 to 20 atoms): 21 to 680 s each on 16 vCPUs (AMD EPYC, Intel Xeon).", "relaxation of the lowest candidates by B3LYP-D4 in C-PCM water, in PySCF, 5 runs (2 to 20 atoms): 12 to 271 s each on 4 vCPUs (AMD EPYC, Intel Xeon).", "vibrations by B3LYP-D4 in C-PCM water, in PySCF, 2 runs (15 to 20 atoms): 125 to 299 s each on 16 vCPUs (AMD EPYC, Intel Xeon).", "search by a learned potential (OrbMol-v2) plus a model of solvation, 2 runs (2 to 5 atoms): 11 to 16 s each on 4 vCPUs (AMD EPYC).", "vibrations by B3LYP-D4 in C-PCM water, in PySCF, 3 runs (2 to 12 atoms): 7 to 212 s each on 4 vCPUs (AMD EPYC).", "def2-TZVPD single points in PySCF, in four functionals in SMD water, and in ωB97M-V also in C-PCM and a vacuum, 5 runs (2 to 20 atoms): 11 to 288 s each on 4 vCPUs (AMD EPYC)."]}